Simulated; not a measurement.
{"formula": "GaAl3N4", "space_group": "Cm", "property": "large polarons", "method": {"name": "r²SCAN, by Fröhlich's model and Feynman's solution of it, from the band masses, the Born charges and the vibrations at Γ", "program": "dft", "known_error": "In our tests on six simple semiconductors and halides, the electrons' coupling lay within 20% of the value that follows from measurements in five (listed by Devreese, arXiv:cond-mat/0004497) and was half of it in CuCl (whose measured phonon we took from memory), and holes, edges of d or f bands and compounds of Pb, Bi or Po weren't tested."}, "notes": ["Masses are in electron masses, at the polar phonons' energy from each band edge, and α is the Fröhlich coupling. The model leaves out short-range forces, which can trap a carrier whatever its α.", "The remaining notes are on the crystal's structure and ground state.", "The gap in r²SCAN is typically 20 to 30% too narrow, by our tests."], "caution": "Some of these results are doubtful; see the notes after them.", "structure": {"cell": {"a": 11.437, "b": 3.125, "c": 5.41, "beta": 118.23}, "sites": [["Ga", "2a", 0, 0, 0], ["Al", "2a", 0.2479, 0, 0.5825], ["Al", "2a", 0.4992, 0, 0.4999], ["Al", "2a", 0.7503, 0, 0.0836], ["N", "2a", 0.1937, 0, 0.1936], ["N", "2a", 0.4357, 0, 0.7633], ["N", "2a", 0.6886, 0, 0.6899], ["N", "2a", 0.9389, 0, 0.2791]], "relaxed_in": "r²SCAN", "starting_structure": "an ordered model of a disordered alloy, made by putting other elements into a structure from the Materials Project or the Crystallography Open Database and relaxing it with the learned potential PET-OMat"}, "values": {"electron_frohlich_coupling": 0.648, "electron_polaron_binding_meV": 70, "electron_polaron_mass_m_e": 0.32, "hole_frohlich_coupling": 1.63, "hole_polaron_binding_meV": 177, "hole_polaron_mass_m_e": 2.3, "mean_longitudinal_polar_phonon_meV": 107}, "ground_state": {"method": "r²SCAN", "program": "dft", "energy_above_hull_meV_per_atom": 5, "magnetic_order": "none"}, "notes_on_the_results": {"notes": ["ε∞ is 4.47 and ε₀ is 8.55, and 1/ε∞ − 1/ε₀, as a mean over directions, is 0.107. The longitudinal polar modes that screen most lie at about 109 meV.", "Electrons, at Γ: the conductivity mass is 0.29, and α uses ⟨√m⟩² = 0.29. Summed over the polar modes, α is 0.65, and with a mean phonon of 107 meV the length √(ħ/2mω) is 11.1 Å. The polaron is bound by 69.6 meV, and its mass is 0.32.", "Holes, at Γ: the conductivity mass is 1.6, and α uses ⟨√m⟩² = 1.8. Summed over the polar modes, α is 1.63, and with a mean phonon of 107 meV the length √(ħ/2mω) is 4.4 Å. That is only a few atomic spacings, so the model's values are rough. The polaron is bound by 177 meV, and its mass is 2.3. With the band's anisotropy, the coupling is taken to add to the polaron's mass as α = 1.90 would in a round band. By direction and band, the masses run from about 0.90 to 3.2 or more, so one mass stands for them only roughly."]}, "run_times": {"this_property": ["r²SCAN DFPT Γ-point phonons, permittivity and Born charges with their ground state (8 atoms, 120 k-points, further k-points of its own for the field's response): 43 s on 4 vCPUs (Intel Xeon Platinum 8488C).", "r²SCAN single point with band energies (8 atoms, 120 k-points, bands at 105 k-points): 7 s on 4 vCPUs (AMD EPYC).", "Together these used 3.3 vCPU-minutes."]}}